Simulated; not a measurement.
{"formula": "KSO3Cl", "space_group": "Pnma", "property": "band gap", "method": {"name": "HSE06, without phonons or spin–orbit coupling, but for the values that name the coupling", "program": "dft"}, "notes": ["HSE06's band edges were sought on its k-mesh, at points where the ground state's bands lie at or near their edges, and where its own levels pointed to a narrower gap. So a place that symmetry doesn't fix is usually taken from those bands, and is only rough.", "Coordinates of k are in the reciprocal axes of the conventional cell."], "structure": {"cell": {"a": 8.935, "b": 6.131, "c": 7.896}, "sites": [["K", "4c", 0.1709, 0.25, 0.1212], ["S", "4c", 0.0361, 0.25, 0.699], ["Cl", "4c", 0.2238, 0.25, 0.5315], ["O", "4c", 0.4109, 0.25, 0.9151], ["O", "8d", 0.0593, 0.0514, 0.795]], "relaxed_in": "r²SCAN", "starting_structure": "a guess, made by putting other elements into another crystal's structure, and relaxing or resizing it with learned potentials"}, "values": {"band_gap_eV": 6.08, "gap_type": "indirect, but nearly direct", "valence_top_at": "near k = (0, 0, 0.33)", "conduction_bottom_at": "Γ", "least_direct_gap_eV": 6.09, "least_direct_gap_at": "Γ", "band_gap_with_spin_orbit_eV": 6.08}, "ground_state": {"method": "r²SCAN", "program": "dft", "energy_above_hull_meV_per_atom": 0, "band_gap_eV": 4.85, "magnetic_order": "none"}, "notes_on_the_results": {"notes": ["At their nearest, the two edges' k-points lie 0.27 Å⁻¹ apart.", "Spin–orbit coupling doesn't change the gap in r²SCAN on this structure, and so is taken not to change HSE06's."], "on_the_method": {"known_error": "In our tests on 19 crystals other than halides to which it gave over 6 eV, HSE06 missed the measured gap, mostly an edge of absorption, by 0.65 eV on average, and was usually too narrow."}}, "run_times": {"this_property": ["HSE06 single point with band energies (24 atoms, 3×3×3 k-mesh, bands at 7 k-points): 30 s on 16 vCPUs (Intel Xeon).", "r²SCAN+SOC single point with band energies (24 atoms, 24 k-points, with a search for the band edges over many further k-points): 24 s on 16 vCPUs (Intel Xeon).", "Together these used 14 vCPU-minutes.", "Of these, the runs added for a study of the band edges with spin–orbit coupling (methods run: r²SCAN+SOC) used 6.4 vCPU-minutes.", "A calculation may also rest on runs that weren't added for it."]}}